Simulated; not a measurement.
{"formula": "MgCd2Se2S", "space_group": "Cmc2_1", "property": "point defect", "of": {"defect": "Cd vacancy"}, "method": {"name": "HSE06 supercell at one k-point, with the atoms held where r²SCAN+rVV10 left them after a search in PBEsol, and corrected for its size", "program": "VASP 6.6.1, with our DFT code for the band gap and the permittivities, and pydefect 0.10.1 for the correction", "known_error": "This sort of defect wasn't checked systematically, but donors' levels deeper than 0.1 eV were 0.3 eV from measured ones on average, and anion vacancies' 0.5 eV; it binds localised holes less deeply than our study in r²SCAN, by up to 2 eV in the widest gaps."}, "notes": ["Charges from +4 to −2 were calculated, in a supercell of 48 atoms whose images lie 10.0 Å apart. There, at one mean-value k-point, away from Γ, VASP relaxed 51 defect structures with PBEsol, and then, with r²SCAN+rVV10, the best at each charge that the defect held. A relaxation stops, often at its first step in the second functional, once it is predicted to gain under 4 meV more in the first or 8 meV in the second, and that gain is counted. One that runs out of steps may have up to 50 meV left. The size correction (after Kumagai and Oba) uses a static permittivity of 8.1 to 8.7 by axis.", "The remaining notes are on the crystal's structure and ground state.", "The gap in r²SCAN+rVV10 is typically 20 to 30% too narrow, by our tests."], "caution": "Some of these results are doubtful; see the notes after them.", "values": {"host_band_gap_eV": 2.46, "stable_charges": [2, 0, -2], "further_charges_may_be_stable": true, "transition_levels": [{"charges": "+2/0", "above_valence_band_eV": 0.86, "below_conduction_band_eV": 1.6}, {"charges": "0/-2", "above_valence_band_eV": 1.13, "below_conduction_band_eV": 1.33}]}, "structure": {"cell": {"a": 12.679, "b": 7.286, "c": 6.844}, "sites": [["Mg", "4a", 0, 0.153, 0], ["Cd", "8b", 0.1608, 0.3266, 0.4818], ["Se", "8b", 0.1607, 0.327, 0.869], ["S", "4a", 0, 0.1538, 0.3571]], "relaxed_in": "r²SCAN+rVV10", "starting_structure": "a calculated one from the Alexandria database"}, "ground_state": {"method": "r²SCAN+rVV10", "program": "our DFT code", "energy_above_hull_meV_per_atom": 42, "magnetic_order": "none"}, "notes_on_the_results": {"notes": ["VASP then ran HSE06 on seven of the defect's structures and on the perfect cell, with the atoms held. Those are the states that were stable in r²SCAN or might become so, and the hybrid hasn't tested any other charge. The valence-band top is the perfect cell's highest level, moved by r²SCAN's step from its k-point to the true top, and the gap of 2.5 eV is HSE06's by our DFT code.", "As the Fermi level rises through the gap, the defect's charge goes from +2 to 0, then −2. (+2/0) lies 0.86 eV above the valence-band top and 1.60 eV below the conduction-band bottom. It takes more than one electron at once (negative U), and there the charge +1 lies 0.32 eV higher. (0/−2) lies 1.13 eV above the valence-band top and 1.33 eV below the conduction-band bottom. It takes more than one electron at once, but there the charge −1 lies 0.04 eV higher, so near that a negative U isn't shown.", "Counting from the valence-band top, the study from r²SCAN+rVV10's energies, in the same gap, has (+2/−1) unsettled at 0.68 eV; (−1/−2) at 1.44 eV. That study's energy at a charge of −1 isn't plain r²SCAN's, whose self-interaction tends to spread a carrier. The trapped hole's energy is taken from its orbital, as calculated in the same structure without that carrier.", "At a charge of −2, its nearest S (at first 2.54 Å away) moves about 0.05 Å inwards, and its 3 nearest Se (at first 2.64 Å away) move about 0.25 Å inwards. At a charge of 0, one Se atom nearby moves 1.3 Å towards the site, and then has 1 Se at 2.43 Å, 1 Mg at 2.72 Å and 1 Cd at 2.76 Å. At a charge of +2, one Se atom nearby moves 3.3 Å, into the empty site, and then has 2 Se at 2.52 to 2.56 Å and 1 S at 2.54 Å.", "With self-interaction taken out, the study in r²SCAN traps a hole 1.44 eV from the valence-band top, at a charge of −1. Methods can differ by half an eV or more on such a carrier, even on one structure.", "At a charge of 0 at least one starting structure didn't settle, or rearranged the whole cell, and is left out. At a charge of 0 or above, the vacancy's holes can bond the anions around it in many ways. So further starting structures brought those anions together, or moved one towards the empty site. The most promising new structures, if any, were also relaxed in r²SCAN+rVV10, and count where it finds them clearly lower. A still lower one isn't ruled out.", "At a charge of +2 it has in effect become Se on Cd's site beside a vacancy of Se. No barrier to that change was calculated, so a plain vacancy may persist, with other levels. Only the nearest neighbours are listed, so longer bonds may be left out.", "HSE06 often makes so wide a gap too narrow, by a few tenths of an eV or, in the widest, by over 2 eV, so levels may lie further from one edge or both than is given, and one just inside the true gap may be missed."]}, "run_times": {"this_property": ["Our DFT code, r²SCAN single point, 2 runs (12 atoms): 14 s (36 k-points) and 30 s (120 k-points) on 4 vCPUs (AMD EPYC).", "Our DFT code, r²SCAN single point with band energies, 2 runs (12 atoms, 36 k-points): 13 s (bands at 4 k-points) and 38 s (bands at 55 k-points) on 4 vCPUs (AMD EPYC).", "Our DFT code, HSE06 single point with band energies (12 atoms, 36 k-points, bands at 1 k-point): 86 s on 16 vCPUs (AMD EPYC).", "Our DFT code, r²SCAN single point with band energies (12 atoms, 64 k-points, bands at 4 k-points): 12 s on 4 vCPUs (AMD EPYC 9R45).", "Our DFT code, r²SCAN DFPT Γ-point phonons, permittivity and Born charges with their ground state (12 atoms, 60 k-points, 5×5×5 k-mesh for the density and further k-points of its own for the field's response): 7.2 min on 4 vCPUs (Intel Xeon 6975P-C).", "pydefect, finite-size charge corrections, 57 runs: 2 to 4 s each on 4 vCPUs, summing to 2.3 min.", "Its runs, timed or not, include those on the perfect crystal, and the semilocal search for the defect's structures."]}}